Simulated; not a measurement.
{"formula": "Zr6N5", "space_group": "C2/m", "property": "phonon-limited electrical resistivity", "method": {"name": "Harmonic phonons and their coupling to the electrons by linear response in r²SCAN, without spin–orbit coupling, and then the Boltzmann equation, whose result our own script scales to the converged plasma energy", "program": "dft", "known_error": "In our tests it gave 0.35 to 1.6 times the measured resistivities of 37 compounds, and typically 0.85 times."}, "notes": ["The mesh of phonons stands for a supercell 11 Å wide. The electrons' smearing of 0.4 eV, with which the phonons were calculated, can hide a weak charge-density wave. For the sums over the Fermi surface, the phonons and their coupling were interpolated onto a much denser mesh.", "The resistivity that is given without an axis is the inverse of the conductivity's mean over directions, the mean free path is a mean too, and the plasma energy a root mean square.", "In our tests on 20 superconductors, λ in r²SCAN was typically 1.5 times the value inferred from experiment."], "caution": "Some of these results are doubtful; see the notes after them.", "structure": {"cell": {"a": 5.633, "b": 9.739, "c": 5.622, "beta": 109.63}, "sites": [["Zr", "4i", 0.2413, 0, 0.7581], ["Zr", "8j", 0.2449, 0.1727, 0.2466], ["N", "2a", 0, 0, 0], ["N", "4g", 0, 0.334, 0], ["N", "4h", 0, 0.1644, 0.5]], "relaxed_in": "r²SCAN", "starting_structure": "a calculated one, made by putting other elements into a structure from the Materials Project or the Crystallography Open Database and relaxing it with the learned potential PET-OMat"}, "values": {"resistivity_300K_microohm_cm": 42, "principal_resistivity_300K_microohm_cm": [38, 38, 54], "directions_of_principal_resistivity": ["at 8° to a", "along b", "at 12° to c"], "resistivity_rise_300K_percent_per_K": 0.44, "resistivity_77K_microohm_cm": 3.6, "resistivity_of_8nm_wire_along_best_of_three_axes_300K_microohm_cm": 54, "current_weighted_mean_free_path_300K_nm": 4.2, "drude_lifetime_300K_fs": 7.9, "electronic_thermal_conductivity_by_wiedemann_franz_300K_W_per_m_K": 17, "plasma_energy_eV": 3.8, "principal_plasma_energy_eV": [3.3, 4.0, 4.1], "directions_of_principal_plasma_energy": ["at 13° to c", "at 6° to a", "along b"], "root_mean_square_fermi_speed_1e6_m_per_s": 0.45, "states_of_both_spins_at_fermi_level_per_eV_per_atom": 0.36, "electron_phonon_coupling_lambda": 0.58, "transport_electron_phonon_coupling": 0.61, "phonon_energy_below_which_half_of_the_transport_coupling_lies_meV": 27, "phonon_energy_below_which_half_of_the_resistivity_at_77K_lies_meV": 20}, "ground_state": {"method": "r²SCAN", "program": "dft", "energy_above_hull_meV_per_atom": 0, "magnetic_order": "none"}, "notes_on_the_results": {"notes": ["In μΩ cm, the resistivity is 1207 times the transport coupling, λ_tr, over the square of the plasma energy in eV, times 0.84 for how fully 300 K excites the phonons, and times 1.00 for the rest: the current favours the states that scatter least, and the bands change within kT of the Fermi level. The rise with temperature and the value at 77 K are by Ziman's formula, which at 77 K lay 10 to 80% above the full Boltzmann equation in our tests.", "The wire is a square one along a, the best of three directions at right angles, whose walls scatter every electron diffusely. Wires in other directions may differ: in our two tests on cubic metals, they gave up to 7% more in NiAl, and about twice as much in ReO₃.", "The mean free path isn't scaled to the converged plasma energy, and its convergence with the mesh for the Fermi surface wasn't checked. With an eighth of the points on the mesh for the Fermi surface, the resistivity comes out within 1%, and the wire's differs by under 1%. The full mesh's density of states is within 3% of the converged one. The phonons' own mesh wasn't refined. At q = (0, 0, 0.5), q = (0, 1, 0.5) and q = (0.5, 0.5, 0) in the reciprocal axes of the cell that is given, where a distortion would double the primitive cell, the phonons are merely interpolated, so an instability there could be missed."]}, "run_times": {"this_property": ["r²SCAN single point, 2 runs (11 atoms): 8 s (4×4×4 k-mesh) and 30 s (600 k-points) on 4 vCPUs (Intel Xeon).", "r²SCAN relaxation (11 atoms, 294 k-points, 4 steps): 78 s on 4 vCPUs (AMD EPYC 7R43).", "r²SCAN DFPT electron–phonon coupling with its ground state, Boltzmann resistivity and Eliashberg equations (11 atoms, 216 k-points, 8-point q-mesh, 4,096-point fine k- and q-mesh): 27 min on 60 vCPUs (AMD EPYC).", "Together these used 27 vCPU-hours."]}}